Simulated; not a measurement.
{"material": "amorphous Si₆₅H₃₅ at 2.146 g/cm³", "nominal_atomic_percent": {"H": 35.0, "Si": 65.0}, "how_its_cells_were_made": "Learned potentials (NEPs) cooled 6 melts of about 132 atoms (starting temperature 1800 to 2300 K) at 4.6 to 65 K/ps, at the stated density. Of several coolings of each, the amorphous one of lowest energy was annealed by the learned potential PET-MAD. The amorphous ones were 6 from NEP89. VASP, in r²SCAN+rVV10 without spin, then relaxed each glass's atoms at 0 K. Springs hindered gas molecules from forming while it was hot. The density is an input. So fast a quench leaves far more dangling bonds than a real film has, and the composition may really crystallise or unmix.", "cell": "Number 3 of 6. One cell's values scatter about the glass's.", "atoms_in_the_cell": {"H": 46, "Si": 85}, "structure": {"method": "A learned potential's quench, last relaxed in r²SCAN+rVV10 by our DFT code.", "cubic_cell_side_angstrom": 12.349, "positions_angstrom": {"H": [[4.23, 1.43, 5.67], [8.12, 8.01, 5.13], [6.84, 12.08, 5.41], [6.98, 10.07, 6.77], [0.48, 5.79, 7.53], [1.43, 2.62, 0.86], [1.52, 11.4, 1.15], [9.62, 9.83, 10.64], [1.3, 2.59, 3.0], [0.5, 5.33, 4.92], [1.29, 8.17, 1.02], [1.45, 1.96, 5.7], [2.29, 0.1, 6.58], [9.92, 9.79, 3.24], [3.76, 11.53, 3.24], [12.13, 3.34, 4.62], [10.12, 11.03, 8.99], [9.26, 11.78, 0.08], [1.86, 7.73, 4.39], [8.23, 7.58, 3.25], [4.79, 11.88, 5.28], [7.81, 10.53, 2.42], [0.32, 0.08, 2.63], [2.64, 0.92, 4.1], [9.41, 0.35, 10.34], [2.62, 9.75, 7.51], [6.92, 8.78, 3.6], [5.51, 11.36, 1.7], [1.16, 9.81, 2.79], [12.02, 7.25, 6.12], [6.43, 6.79, 4.57], [11.04, 2.84, 2.91], [11.23, 11.48, 1.26], [9.9, 7.95, 11.75], [2.32, 4.38, 4.43], [3.59, 10.11, 5.66], [8.26, 10.44, 4.81], [7.23, 11.04, 12.33], [9.34, 11.1, 6.66], [6.58, 9.23, 1.43], [11.81, 9.49, 4.3], [1.52, 10.57, 4.88], [7.82, 10.18, 9.18], [2.54, 4.74, 2.92], [0.44, 3.46, 7.04], [2.78, 8.71, 2.87]], "Si": [[5.95, 4.5, 11.43], [5.57, 9.37, 3.67], [2.32, 0.74, 11.13], [5.12, 11.66, 3.85], [6.28, 0.06, 9.65], [9.31, 5.57, 11.55], [9.12, 0.16, 7.09], [9.27, 7.24, 2.25], [3.89, 9.61, 0.02], [0.58, 4.11, 10.68], [11.7, 5.86, 11.83], [2.39, 4.19, 9.31], [8.4, 4.35, 3.99], [12.19, 0.88, 8.69], [7.34, 1.05, 5.92], [11.71, 6.26, 5.06], [0.38, 8.88, 1.96], [12.31, 5.61, 1.67], [4.36, 2.88, 12.18], [2.16, 9.54, 10.83], [9.33, 0.71, 0.83], [8.34, 2.94, 8.86], [2.15, 3.66, 0.06], [5.4, 4.82, 2.33], [2.47, 1.7, 2.83], [1.35, 4.59, 7.34], [9.92, 3.67, 7.33], [5.02, 4.42, 6.03], [10.79, 2.21, 12.21], [3.06, 2.01, 9.29], [7.21, 1.6, 0.87], [12.15, 7.62, 10.44], [6.32, 5.32, 4.37], [4.17, 6.49, 1.23], [10.51, 6.76, 9.07], [7.13, 3.99, 0.95], [5.62, 0.95, 11.67], [5.61, 8.8, 11.02], [9.7, 5.25, 5.66], [2.84, 5.03, 5.65], [4.45, 8.89, 5.62], [0.22, 1.78, 10.78], [7.22, 9.56, 0.13], [1.94, 7.65, 9.48], [11.04, 3.67, 1.67], [7.02, 7.15, 7.97], [8.64, 7.25, 6.29], [0.04, 10.64, 5.05], [12.24, 9.91, 10.99], [10.91, 1.63, 6.91], [8.46, 0.63, 9.22], [5.94, 9.21, 7.41], [5.15, 10.4, 9.29], [1.69, 8.58, 7.39], [10.14, 8.48, 7.55], [3.65, 6.08, 9.52], [5.32, 2.13, 6.41], [11.07, 4.5, 9.14], [8.95, 9.25, 9.46], [11.44, 7.26, 3.02], [5.4, 5.54, 8.01], [6.27, 3.81, 9.28], [2.01, 0.38, 8.01], [4.05, 8.6, 2.12], [11.25, 10.12, 0.69], [11.85, 0.24, 3.86], [6.17, 1.27, 2.92], [5.21, 1.85, 8.67], [9.65, 0.53, 3.14], [2.66, 7.38, 5.61], [9.36, 8.77, 0.51], [2.48, 0.19, 1.06], [4.93, 6.57, 11.38], [2.94, 11.29, 9.6], [9.6, 3.51, 10.68], [8.33, 7.07, 9.96], [8.81, 10.76, 3.48], [4.56, 11.71, 0.6], [4.46, 2.73, 2.24], [11.61, 11.05, 9.05], [9.06, 4.95, 1.79], [8.09, 2.04, 4.03], [2.22, 5.34, 1.61], [0.06, 2.0, 5.2], [12.03, 9.76, 7.17]]}}, "density": {"method": "It's an input.", "g_per_cm3": 2.15}, "pressure": {"method": "The static pressure at that density, in r²SCAN+rVV10 by our DFT code.", "known_error": "It was within 1.5 GPa of VASP's in 19 films. It depends on the quench, and isn't a prediction of a deposited film's stress.", "gpa": 5.7}, "thermal_conductivity": {"method": "Calculated by the harmonic theory of Allen and Feldman, in r²SCAN+rVV10 without spin, by our plane-wave PAW DFT code. That relaxed the cell's atoms again at its volume, to 0.003 eV/Å, and found its force constants by perturbation theory, at 500 eV and the k-point (¼, ¼, ¼). They were interpolated to 4×4×4 wavevectors. The long-ranged forces of the Born charges are left out in this cell, where the filled and empty levels at that k-point, which may be a defect's, lie within 0.5 eV, and the levels there are smeared by 0.05 eV. A mode's diffusivity sums its couplings to the others by the heat flux, and we gave that sum's delta function a Gaussian's standard deviation of 1.2 meV, which is four spacings of the lower half of the modes. The modes have Bose–Einstein statistics, and the structure is frozen at every temperature. Anharmonicity, the long free paths of sound waves, any electrons' heat and a film's interfaces are left out.", "known_error": "It failed its check, and can read far too low. For 17 films of silicon nitride, silicon and carbon at room temperature, it gave a median 0.7 of the measured value, and 0.4 to 1.0 for eight in ten. It told them apart no better than one constant does. Hydrogenated silicon came out at a third of the measured value, and a bulk diamond-like carbon at under a tenth. Three carbon films read 0.8 to 1.5 at room temperature, and 0.4 to 0.9 at 100 K.", "at_300_k_w_per_m_k": 0.553, "along_x_y_and_z_at_300_k_w_per_m_k": [0.557, 0.565, 0.535], "by_temperature_w_per_m_k": {"100 K": 0.34, "150 K": 0.431, "200 K": 0.489, "250 K": 0.527, "300 K": 0.553, "400 K": 0.583, "500 K": 0.6, "600 K": 0.61}}, "run_times": ["r²SCAN+rVV10 relaxation, perturbation theory and Allen–Feldman sums in our DFT code (131 atoms): 1,868 s on 16 vCPUs (AMD EPYC)."]}